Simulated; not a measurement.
{"formula": "Co2Ni2Ir", "space_group": "C2/m", "property": "Bader charges", "method": {"name": "r²SCAN, with Bader's analysis of the density", "program": "our DFT code", "known_error": "In our tests on over 100 crystals, our DFT code's and VASP's mean charges of an element differed by 0.01 e in the median, and by about 0.3 e at most, in perchlorates, where our DFT code's match a calculation with all the electrons."}, "notes": ["A Bader charge is not an oxidation state: in a salt it's usually smaller, and in an alloy it also counts how the atoms share the space.", "Our own script averages the atoms' charges, and gives any maximum of the density on a bond between two like atoms of a non-metal or metalloid to those atoms.", "Electrons between the atoms, as in an electride, count as an atom's unless the density has a maximum there.", "The values leave out spin–orbit coupling.", "The remaining notes are on the crystal's structure and ground state.", "r²SCAN puts the magnetic metals Cr, Fe and Co too low in energy beside many of their compounds, so one that has been made can seem unstable, most of all where that element is among its competing phases.", "The magnetic orders were compared without spin–orbit coupling, which is strong on Ir, and can change which is lowest.", "r²SCAN can give a metal moments that are too large, or that the real one lacks, and can choose the wrong order."], "values": {"mean_charges_e": {"Co": 0.29, "Ni": 0.05, "Ir": -0.69}, "mean_basin_volumes_Å3": {"Co": 10.2, "Ni": 10.4, "Ir": 16.5}}, "structure": {"cell": {"a": 7.942, "b": 3.629, "c": 5.6, "beta": 134.39}, "sites": [["Co", "4i", 0.4017, 0, 0.2078], ["Ni", "4i", 0.1983, 0, 0.6004], ["Ir", "2a", 0, 0, 0]], "relaxed_in": "r²SCAN", "starting_structure": "a calculated one from the Alexandria database"}, "ground_state": {"method": "r²SCAN", "program": "our DFT code", "energy_above_hull_meV_per_atom": 37, "magnetic_order": "ferromagnetic"}, "run_times": {"this_property": ["Our DFT code, r²SCAN single point with Bader charges (5 atoms, 1,620 k-points, spin-polarised): 47 s on 16 vCPUs (AMD EPYC)."]}}